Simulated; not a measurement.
{"formula": "CsLiMoF6", "space_group": "C2", "property": "relaxed structure and formation energy", "method": {"name": "r²SCAN+U (U = 2.7 eV on Mo)", "program": "dft", "known_error": "On oxides and halides with a U in our tests, it missed measured formation enthalpies by 0.03 eV per atom and volumes by 1% on average. Its competing phases and elements may have used any of our builds. Put on one zero, their energies agreed within 0.13 meV per atom in nine of ten, but about one magnetic run in fifty ended in another state."}, "notes": ["The hull is built from a list of measured and predicted phases of these elements, in the same method. Most of those were relaxed by a learned potential and then loosely by DFT, which in a few left the potential's cell as it was.", "The energies of the metals with a U, and of O₂, F₂ and Cl₂, each have a shift that is fitted to measured formation enthalpies.", "In our tests on fluorides of Cr and Co, the method favoured the metal's higher valence by about 0.2 eV per metal atom, which bears on the energy above the hull.", "A label such as F1 counts that element's sites, in the structure's order.", "The formation energy is relative to bcc Cs, bcc Li, Mo's fitted energy and F₂'s fitted energy.", "Our list of phases has no other structure of this formula, so none was compared.", "The gap in r²SCAN+U may be too narrow, but a U on Mo or W can also open a gap in a crystal that is really a metal.", "r²SCAN+U can choose the wrong magnetic order, or give one to a crystal that really has none."], "caution": "Some of these results are doubtful; see the notes after them.", "values": {"formation_energy_eV_per_atom": -2.969, "energy_above_hull_meV_per_atom": 25, "band_gap_eV": 2.15, "gap_is_direct": true, "least_direct_gap_eV": 2.15, "density_g_per_cm3": 3.57, "volume_Å3_per_atom": 18.1, "magnetic_order": "ferromagnetic", "kind_of_order_is_decided_in_this_method": false, "net_moment_μB_per_formula_unit": 2.0, "dimensions_of_bonding": 3, "is_polar": true, "nearest_neighbours_Å": {"Mo–F": 1.94, "Li–F": 1.98, "Cs–F": 2.94}, "neighbours": {"Cs": "6 F (2 at 2.94, 2 at 2.97 and 2 at 3.03 Å) [2 more F at 3.77 Å]", "Li": "6 F (2 at 1.98, 2 at 2.04 and 2 at 2.11 Å) [LiF₆ octahedron, angles 76 to 100°]", "Mo": "6 F (2 at 1.94, 2 at 1.96 and 2 at 2.01 Å) [MoF₆ octahedron, angles 79 to 103°]", "F1": "1 Mo at 1.96 Å, 1 Li at 2.04 Å and 1 Cs at 2.97 Å", "F2": "1 Mo at 1.94 Å, 1 Li at 2.11 Å and 1 Cs at 3.03 Å", "F3": "1 Li at 1.98 Å, 1 Mo at 2.01 Å and 1 Cs at 2.94 Å"}, "shortest_distances_of_other_pairs_Å": {"Li–Mo": 3.09}, "lowest_mixture_of_other_formulas": [{"formula": "Cs2MoF6", "space_group": "P-3m1", "share_of_atoms": 0.5, "formation_energy_eV_per_atom": -3.012, "structure_is_from": "our own calculations"}, {"formula": "Li2MoF6", "space_group": "P4_2/mnm", "share_of_atoms": 0.5, "formation_energy_eV_per_atom": -2.978, "structure_is_from": "the Materials Project"}], "energy_above_that_mixture_meV_per_atom": 25}, "structure": {"cell": {"a": 5.499, "b": 9.066, "c": 6.538, "beta": 91.71}, "sites": [["Cs", "2a", 0, 0, 0], ["Li", "2b", 0, 0.6843, 0.5], ["Mo", "2b", 0, 0.3403, 0.5], ["F", "4c", 0.1247, 0.5072, 0.6635], ["F", "4c", 0.1864, 0.2078, 0.6767], ["F", "4c", 0.199, 0.8251, 0.6646]], "relaxed_in": "r²SCAN+U (U = 2.7 eV on Mo)", "before_relaxation": {"source": "a calculated one from the Alexandria database", "space_group": "C2", "cell": {"a": 5.613, "b": 9.373, "c": 6.525, "beta": 90.96}, "sites": [["Cs", "2a", 0, 0, 0], ["Li", "2b", 0, 0.6783, 0.5], ["Mo", "2b", 0, 0.3384, 0.5], ["F", "4c", 0.1194, 0.5022, 0.6709], ["F", "4c", 0.184, 0.2045, 0.678], ["F", "4c", 0.1989, 0.8227, 0.6661]]}}, "notes_on_the_results": {"notes": ["DFT reaches this structure both by itself and after a learned potential has taken the relaxation's first steps. No distortion of lower symmetry was looked for, except any that an order of spins or orbitals brings, so the crystal may be unstable against one.", "The lowest orders that were compared lie within 1 meV per magnetic atom of each other, so in this method the crystal would order only below about 10 K, if at all, unless other pairs of spins couple more strongly.", "Through its 6 F, Li shares edges with 3 Mo. Through its 6 F, Mo shares edges with 3 Li. That count leaves out Cs.", "The magnetic order is undecided, since the lowest states are too close to rank with confidence.", "Occupations of the d shells' natural orbitals, out of 1 for each spin, with U = 2.7 eV on Mo: Mo, majority 0.98 × 2, 0.30, 0.28, 0.23 and minority 0.27, 0.26, 0.18, 0.15, 0.14.", "The electrons with a U may settle in several states, and this is the lowest that a search found in this cell.", "The band gap is direct, at the zone-boundary point k = (0, 1, 0). Both edges of the gap belong to the majority spin. The conduction bands are as low at Γ, to within 0.01 eV. Here k is in the reciprocal axes of the conventional cell."]}, "run_times": {"relaxation_and_ground_state": ["The learned potential PET-MAD, first guess at the structure, which DFT may not use (9 atoms): 16 s on 4 vCPUs (AMD EPYC).", "r²SCAN+U single point, 13 runs: from 12 s (9 atoms, 32 k-points, spin-polarised, light settings) to 49 s (18 atoms, 32 k-points, spin-polarised, light settings) on 4 vCPUs (Intel Xeon), summing to 4.8 min.", "r²SCAN+U single point, 5 runs (spin-polarised): from 7 s (18 atoms, 32 k-points, light settings) to 20 s (9 atoms, 240 k-points) on 16 vCPUs, summing to 71 s.", "r²SCAN+U search for the lowest filling of the orbitals, 3 runs (9 atoms, 18 k-points, spin-polarised, light settings): 15 to 63 s each on 4 vCPUs (Intel Xeon), summing to 2.0 min.", "r²SCAN+U relaxation, 2 runs (9 atoms, spin-polarised): 19 s (45 k-points, 8 steps) and 27 s (60 k-points, 10 steps) on 16 vCPUs (Intel Xeon).", "r²SCAN+U single point with band energies, 2 runs (9 atoms, 240 k-points, spin-polarised): 11 s (bands at 24 k-points) and 29 s (bands at 136 k-points) on 16 vCPUs (Intel Xeon).", "Together these used 70 vCPU-minutes."]}}